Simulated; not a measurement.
{"formula": "Sr3Sc2O5Se", "space_group": "P4/mmm", "property": "band gap", "method": {"name": "HSE06, without phonons or spin–orbit coupling, but for the values that name the coupling", "program": "dft"}, "structure": {"cell": {"a": 4.089, "c": 10.923}, "sites": [["Sr", "1a", 0, 0, 0], ["Sr", "2g", 0, 0, 0.3407], ["Sc", "2h", 0.5, 0.5, 0.1806], ["O", "1c", 0.5, 0.5, 0], ["O", "4i", 0, 0.5, 0.2038], ["Se", "1d", 0.5, 0.5, 0.5]], "relaxed_in": "r²SCAN", "starting_structure": "a calculated one, made by putting other elements into a structure from the Materials Project or the Crystallography Open Database and relaxing it with the learned potential PET-OMat"}, "values": {"band_gap_eV": 4.22, "gap_type": "indirect", "valence_top_at": "X", "conduction_bottom_at": "Γ", "least_direct_gap_eV": 4.27, "least_direct_gap_at": "Γ", "band_gap_with_spin_orbit_eV": 4.13}, "ground_state": {"method": "r²SCAN", "program": "dft", "energy_above_hull_meV_per_atom": 27, "band_gap_eV": 3.68, "magnetic_order": "none"}, "notes_on_the_results": {"notes": ["The gap with spin–orbit coupling is HSE06's, less the 0.09 eV that the coupling takes from the gap in r²SCAN on this structure."], "on_the_method": {"known_error": "In our tests on crystals other than halides to which it gave 4 to 6 eV, HSE06 missed 14 measured band gaps by 0.4 eV on average, nearly always too narrow, and 28 edges of absorption by as much, either way."}}, "run_times": {"this_property": ["HSE06 single point with band energies (11 atoms, 36 k-points, bands at 3 k-points): 14 s on 16 vCPUs (AMD EPYC).", "r²SCAN+SOC single point with band energies (11 atoms, 64 k-points, with a search for the band edges over many further k-points): 11 s on 16 vCPUs (AMD EPYC).", "Together these used 6.7 vCPU-minutes.", "Of these, the runs added for a study of the band edges with spin–orbit coupling (methods run: r²SCAN+SOC) used 2.9 vCPU-minutes.", "A calculation may also rest on runs that weren't added for it."]}}